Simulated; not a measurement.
{"formula": "CsVMo2O8", "space_group": "P-3m1", "property": "infrared spectrum", "method": {"name": "r²SCAN+U (U = 1 eV on V and 2.7 eV on Mo), from the harmonic vibrations at Γ and the Born charges, with those charges from Berry phases, and with the electronic permittivity in HSE06", "program": "dft", "known_error": "In our tests of r²SCAN on 200 measured infrared and Raman lines of 41 crystals, half of the frequencies were within 1.6% and nine in ten within 7%, soft ones worst, but no intensity was compared with a measurement; none of those tests was on a magnet."}, "notes": ["In our tests HSE06's electronic permittivity was 5% below the measured one in MnO, and 7 to 25% below PBEsol+U's in four oxides.", "By symmetry, the optical modes are 4A1g + 5Eg, seen in Raman spectra alone; 5A2u + 6Eu, seen in infrared spectra alone; and A1u + A2g, seen in neither.", "Only a few kinds of bond are examined in naming a mode's motion, so it may also stretch others.", "The magnetic order has less symmetry than the atoms, and the modes are averaged over its domains, so any splitting that it causes is left out.", "The lines are at their harmonic, transverse frequencies, and a negative one is imaginary. Stability away from Γ wasn't calculated. Intensities are areas, averaged over directions and for a mole of the formula as it's written. A relative one has the largest as 100, and is null where symmetry forbids the line. Brackets give the direction of the field that is absorbed. Only the main shares of the kinetic energy are given.", "The remaining notes are on the crystal's structure and ground state.", "In our tests on oxides, the gap in r²SCAN with a U missed measured ones by 0.5 eV on average, and was about as often too wide as too narrow.", "r²SCAN+U can choose the wrong magnetic order, or give one to a crystal that really has none."], "caution": "Some of these results are doubtful; see the notes after them.", "values": {"infrared_active_lines": 11, "strongest_line_cm-1": 802, "its_intensity_km_per_mol": 7272, "total_intensity_km_per_mol": 11202, "highest_polar_longitudinal_frequency_cm-1": 966, "lines": [{"frequency_cm-1": -14, "symmetry": "A2g", "relative_intensity": null, "raman_active": false, "kinetic_energy": "O 100%", "motion": "turns MoO₄ groups"}, {"frequency_cm-1": 44, "symmetry": "Eg", "relative_intensity": null, "raman_active": true, "kinetic_energy": "O 75%, Mo 25%"}, {"frequency_cm-1": 59, "symmetry": "Eu (⊥ c)", "relative_intensity": 0, "raman_active": false, "kinetic_energy": "Cs 74%"}, {"frequency_cm-1": 81, "symmetry": "A2u (∥ c)", "relative_intensity": 0, "raman_active": false, "kinetic_energy": "Cs 73%"}, {"frequency_cm-1": 149, "symmetry": "Eg", "relative_intensity": null, "raman_active": true, "kinetic_energy": "O 69%, Mo 31%"}, {"frequency_cm-1": 150, "symmetry": "Eu (⊥ c)", "relative_intensity": 0, "raman_active": false, "kinetic_energy": "O 99%", "motion": "turns MoO₄ groups"}, {"frequency_cm-1": 157, "symmetry": "A1g", "relative_intensity": null, "raman_active": true, "kinetic_energy": "Mo 75%, O 25%", "motion": "shifts MoO₄ groups"}, {"frequency_cm-1": 178, "symmetry": "A1u", "relative_intensity": null, "raman_active": false, "kinetic_energy": "O 100%", "motion": "turns MoO₄ groups"}, {"frequency_cm-1": 270, "symmetry": "Eu (⊥ c)", "relative_intensity": 8, "raman_active": false, "kinetic_energy": "O 58%, V 39%"}, {"frequency_cm-1": 273, "symmetry": "A2u (∥ c)", "relative_intensity": 0, "raman_active": false, "kinetic_energy": "V 41%, O 33%, Mo 27%"}, {"frequency_cm-1": 326, "symmetry": "Eg", "relative_intensity": null, "raman_active": true, "kinetic_energy": "O 83%, Mo 17%", "motion": "bends MoO₄ groups"}, {"frequency_cm-1": 328, "symmetry": "Eu (⊥ c)", "relative_intensity": 12, "raman_active": false, "kinetic_energy": "O 73%, V 23%", "motion": "bends MoO₄ groups"}, {"frequency_cm-1": 339, "symmetry": "Eg", "relative_intensity": null, "raman_active": true, "kinetic_energy": "O 98%", "motion": "bends MoO₄ groups"}, {"frequency_cm-1": 359, "symmetry": "A1g", "relative_intensity": null, "raman_active": true, "kinetic_energy": "O 94%", "motion": "bends MoO₄ groups"}, {"frequency_cm-1": 374, "symmetry": "Eu (⊥ c)", "relative_intensity": 3, "raman_active": false, "kinetic_energy": "O 54%, V 24%, Mo 22%", "motion": "bends MoO₄ groups"}, {"frequency_cm-1": 375, "symmetry": "A2u (∥ c)", "relative_intensity": 5, "raman_active": false, "kinetic_energy": "O 51%, V 47%"}, {"frequency_cm-1": 704, "symmetry": "Eg", "relative_intensity": null, "raman_active": true, "kinetic_energy": "O 75%, Mo 25%", "motion": "stretches Mo–O antisymmetrically"}, {"frequency_cm-1": 802, "symmetry": "Eu (⊥ c)", "relative_intensity": 100, "raman_active": false, "kinetic_energy": "O 81%, Mo 19%", "motion": "stretches Mo–O antisymmetrically"}, {"frequency_cm-1": 877, "symmetry": "A2u (∥ c)", "relative_intensity": 24, "raman_active": false, "kinetic_energy": "O 83%, Mo 17%", "motion": "stretches Mo–O antisymmetrically"}, {"frequency_cm-1": 950, "symmetry": "A1g", "relative_intensity": null, "raman_active": true, "kinetic_energy": "O 85%", "motion": "stretches Mo–O antisymmetrically"}, {"frequency_cm-1": 957, "symmetry": "A2u (∥ c)", "relative_intensity": 0, "raman_active": false, "kinetic_energy": "O 97%", "motion": "stretches Mo–O symmetrically"}, {"frequency_cm-1": 962, "symmetry": "A1g", "relative_intensity": null, "raman_active": true, "kinetic_energy": "O 96%", "motion": "stretches Mo–O"}]}, "structure": {"cell": {"a": 5.716, "c": 8.041}, "sites": [["Cs", "1a", 0, 0, 0], ["V", "1b", 0, 0, 0.5], ["Mo", "2d", "1/3", "2/3", 0.2863], ["O", "2d", "1/3", "2/3", 0.072], ["O", "6i", 0.1625, 0.8375, 0.3554]], "relaxed_in": "r²SCAN+U (U = 1 eV on V and 2.7 eV on Mo)", "starting_structure": "a measured one from the Crystallography Open Database"}, "ground_state": {"method": "r²SCAN+U", "program": "dft", "energy_above_hull_meV_per_atom": 5, "magnetic_order": "antiferromagnetic"}, "notes_on_the_results": {"notes": ["The Born charges, as means over directions and each element's atoms, are 1.37 for Cs, 4.66 for V, 4.28 for Mo and −1.82 for O. A line's dipole needn't follow from the mean Born charges, since their principal values run from 3.55 to 5.22 for V and from −4.47 to −0.66 for O.", "The lowest vibration at Γ, at 14i cm⁻¹, is too near zero to tell whether the crystal would distort."]}, "run_times": {"this_property": ["r²SCAN+U finite-difference Γ-point phonons with their ground state (24 atoms, 48 k-points, spin-polarised): 63 min on 16 vCPUs (AMD EPYC).", "r²SCAN+U single point with Berry-phase polarisation, 23 runs (24 atoms, 7×7×7 k-mesh, spin-polarised): 55 s to 7.2 min each on 16 vCPUs, summing to 1.7 h.", "HSE06 single point (24 atoms, 24 k-points, spin-polarised): 17 min on 16 vCPUs (AMD EPYC).", "HSE06 DFPT permittivity and Born charges with their ground state (24 atoms, 24 k-points, further k-points of its own for the field's response, spin-polarised): 14 min on 32 vCPUs (AMD EPYC).", "Together these used 57 vCPU-hours."]}}